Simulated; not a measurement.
{"guest": "Pd", "face": "NbSi₂(10-12)", "about": "Pd in place of Si, from the face inwards. That bears on whether it gathers at the face of a growing film of NbSi2, or is buried in it. The face was cut from the crystal with a = 4.81, c = 6.61 Å, with Si outermost.", "method": "Plane-wave PAW DFT in VASP 6.6.1, with its usual datasets at 450 eV. rev-vdW-DF2 made the structures, from the proposals of the learned potential PET-MAD. RPBE, BEEF-vdW and r²SCAN+rVV10 are single points on those, with all lengths scaled to each one's own lattice. The face is an ideal one, in a small cell with no other defect, and energies are electronic unless they say otherwise. The slab is Nb24Si52, 10.2 Å thick with its lowest 24 atoms held, in a cell of 1.02 nm² by 23.9 Å. Its k-mesh is 2×2 shifted for structures and 4×3 shifted for energies, which are extrapolated from a Gaussian smearing of 0.2 eV, and have a dipole correction. The slab's runs have no spin, and each state was tested for a magnet from one start in rev-vdW-DF2. As the clean slab relaxed, an atom moved by 0.39 Å from the ideal cut. Against rev-vdW-DF2's, lengths are +0.5% in RPBE, +0.0% in BEEF-vdW, -0.4% in r²SCAN+rVV10. The guest is counted from solid Pd, and the atom that it replaces from solid Si, which needn't be in equilibrium with this compound.", "search": "One Si atom was replaced in each of 4 of its planes. At each site, PET-MAD relaxed 32 starts up to 1.5 Å off the site, and DFT the lowest one or two that stayed within 2.4 Å of it and left the other atoms on theirs. Any structure in which whole planes of the film had slid was set aside, even if lower, since these values are for the unfaulted film. The guest may be lower between the atoms, on top of the face, or where a neighbour has filled the site, none of which is sought here, and nor is any barrier.", "known_errors": ["Our check against measurements, mostly quoted ones, had only lone atoms in pure metals, with no halogen and only two on a lattice site. It added the interstitials' zero-point energies. For the deepest H's energy against the enthalpy of solution in the bulk, in 14 cases (H), rev-vdW-DF2 was off by a mean 0.11 eV (24% of their mean size), and by 21% in the changes between them, which met our mark. The first figure is 42% in RPBE, 52% in BEEF-vdW and 23% in r²SCAN+rVV10. For the face's state against the deepest, beside the enthalpy of segregation, in 15 cases (C, S, Si and H), rev-vdW-DF2 was off by a mean 0.29 eV (23% of their mean size), and by 56% in the changes between them, which missed our mark. The first figure is 25% in RPBE, 25% in BEEF-vdW and 30% in r²SCAN+rVV10. Those on a lattice site were off by 0.70 eV (50%) and 0.75 eV (79%), against measurements that we had marked beforehand as weak.", "In random samples, the differences between a case's states and tops moved by a mean 0.01 eV (1% of their mean size) and at most 0.10 eV, in 174 cases, with two more k-points each way in rev-vdW-DF2. Lone atoms' formation energies then moved by a mean 0.01 eV (1% of their mean size) and at most 0.14 eV, in 171 cases. The Bader charges' grid wasn't tested.", "Our DFT code, a second code with its own datasets, differed on the energies between states and tops by a mean 0.02 eV (1% of their mean size) and at most 0.14 eV, in 122 cases, and in r²SCAN+rVV10 by a mean 0.02 eV (1% of their mean size) and at most 0.15 eV, in 122 cases. It didn't repeat the formation energies.", "On lattice sites, a larger slab moved those differences in rev-vdW-DF2 by a mean 0.11 eV (13% of their mean size) and at most 0.53 eV, in 18 cases, and the formation energies by a mean 0.09 eV (5% of their mean size) and at most 0.59 eV, in 20 cases.", "Between the atoms, a larger slab moved those differences in rev-vdW-DF2 by a mean 0.08 eV (4% of their mean size) and at most 0.37 eV, in 9 cases, and the formation energies by a mean 0.05 eV (4% of their mean size) and at most 0.20 eV, in 9 cases.", "With three times the starts, on the same potential, 1 of 119 states and 1 of 15 tops were new or over 0.05 eV lower."], "sites": [{"site_under_the_outermost_atoms_Å": 0.0, "the_guest_lies": "in the site", "formation_energy_eV": {"rev-vdW-DF2": 0.99, "RPBE": 0.8, "BEEF-vdW": 0.8, "r²SCAN+rVV10": 1.15, "range": "0.35 eV, 37% of their mean size", "signs": "agree"}, "energy_over_that_at_4.1_Å_eV": {"rev-vdW-DF2": -0.4, "RPBE": -0.6, "BEEF-vdW": -0.74, "r²SCAN+rVV10": -0.41, "range": "0.34 eV, 63% of their mean size", "signs": "agree"}, "in_rev-vdW-DF2": {"move_off_the_site_Å": 0.29, "height_over_the_clean_face's_outermost_atoms_Å": 0.27, "nearest_neighbours_Å": {"Si": [2.69, 2.71, 3.14], "Nb": [2.72, 2.77, 2.8]}, "bader_charge_e": -0.56, "largest_move_of_a_film_atom_Å": 0.1, "it_and_its_neighbours_Å": "Pd 0.00 0.00 0.27; Si -1.18 -0.93 -1.96; Si 0.03 2.12 -1.41; Nb 1.23 -1.94 -1.19; Nb -2.36 1.02 -0.77; Nb 2.42 0.99 -0.75; Si -1.10 -2.88 -0.33"}}, {"site_under_the_outermost_atoms_Å": 0.4, "the_guest_lies": "in the site", "formation_energy_eV": {"rev-vdW-DF2": 0.63, "RPBE": 0.44, "BEEF-vdW": 0.45, "r²SCAN+rVV10": 0.7, "range": "0.26 eV, 47% of their mean size", "signs": "agree"}, "energy_over_that_at_4.1_Å_eV": {"rev-vdW-DF2": -0.76, "RPBE": -0.96, "BEEF-vdW": -1.09, "r²SCAN+rVV10": -0.87, "range": "0.33 eV, 36% of their mean size", "signs": "agree"}, "in_rev-vdW-DF2": {"move_off_the_site_Å": 0.33, "height_over_the_clean_face's_outermost_atoms_Å": -0.13, "nearest_neighbours_Å": {"Si": [2.6, 2.62, 2.79], "Nb": [2.75, 2.8, 3.0]}, "bader_charge_e": -0.57, "largest_move_of_a_film_atom_Å": 0.47, "it_and_its_neighbours_Å": "Pd 0.00 0.00 -0.13; Si 1.00 -0.71 -2.41; Si 1.04 -2.37 -0.52; Nb -1.40 -1.84 -1.61; Si -0.14 2.16 -1.88; Nb 2.29 1.19 -1.21; Nb -2.54 1.19 -1.18"}}, {"site_under_the_outermost_atoms_Å": 1.9, "the_guest_lies": "in the site", "formation_energy_eV": {"rev-vdW-DF2": 1.13, "RPBE": 1.16, "BEEF-vdW": 1.28, "r²SCAN+rVV10": 1.29, "range": "0.16 eV, 13% of their mean size", "signs": "agree"}, "energy_over_that_at_4.1_Å_eV": {"rev-vdW-DF2": -0.26, "RPBE": -0.24, "BEEF-vdW": -0.26, "r²SCAN+rVV10": -0.27, "range": "0.03 eV, 12% of their mean size", "signs": "agree"}, "in_rev-vdW-DF2": {"move_off_the_site_Å": 0.09, "height_over_the_clean_face's_outermost_atoms_Å": -1.9, "nearest_neighbours_Å": {"Si": [2.5, 2.54, 2.63, 2.72, 2.82], "Nb": [2.7, 2.73, 2.74, 2.76, 2.88]}, "bader_charge_e": -0.85, "largest_move_of_a_film_atom_Å": 0.16, "it_and_its_neighbours_Å": "Pd 0.00 0.00 -1.90; Si 1.08 1.10 0.07; Si 0.06 -2.10 -0.47; Si -1.20 -1.90 -3.26; Nb -1.30 2.00 -0.64; Si 2.28 1.13 -2.86; Nb 1.19 -0.87 -4.20; Nb 2.40 -1.07 -1.14; Nb -2.46 -1.03 -1.18; Si -2.40 1.13 -2.85; Nb -0.05 2.24 -3.72"}}, {"site_under_the_outermost_atoms_Å": 4.1, "the_guest_lies": "in the site", "formation_energy_eV": {"rev-vdW-DF2": 1.39, "RPBE": 1.4, "BEEF-vdW": 1.54, "r²SCAN+rVV10": 1.56, "range": "0.17 eV, 12% of their mean size", "signs": "agree"}, "in_rev-vdW-DF2": {"move_off_the_site_Å": 0.12, "height_over_the_clean_face's_outermost_atoms_Å": -4.02, "nearest_neighbours_Å": {"Si": [2.51, 2.61, 2.61, 2.65, 2.74], "Nb": [2.72, 2.78, 2.8, 2.85, 2.87]}, "bader_charge_e": -0.81, "largest_move_of_a_film_atom_Å": 0.25, "it_and_its_neighbours_Å": "Pd 0.00 0.00 -4.02; Si 0.03 2.38 -3.25; Si 1.16 -1.86 -5.45; Si -0.07 -2.13 -2.51; Si 2.27 1.00 -4.95; Nb -0.05 0.28 -1.31; Si -2.39 1.00 -4.93; Nb -1.24 -0.89 -6.35; Nb 2.44 -1.15 -3.26; Nb -0.01 2.16 -5.88; Nb -2.50 -1.16 -3.24"}}], "doubts": ["Some of these results are doubtful; see the notes after them."], "notes_on_the_results": {"doubts": ["The state at 0.0 Å isn't the lowest that was found. A structure with the guest over 2.4 Å from the site lies 0.15 eV lower, in rev-vdW-DF2 on the structures' mesh, and such structures weren't sought for themselves."]}, "run_times": ["rev-vdW-DF2 single points on a crystal at several volumes in VASP, 3 runs (1 to 9 atoms): 374 to 774 s each on 16 vCPUs (AMD EPYC).", "RPBE single points on a crystal at several volumes in VASP, 3 runs (1 to 9 atoms): 23 to 153 s each on 16 vCPUs (AMD EPYC).", "BEEF-vdW single points on a crystal at several volumes in VASP, 3 runs (1 to 9 atoms): 225 to 795 s each on 16 vCPUs (AMD EPYC, Intel Xeon).", "r²SCAN+rVV10 single points on a crystal at several volumes in VASP, 3 runs (1 to 9 atoms): 84 to 637 s each on 16 vCPUs (AMD EPYC).", "a search with the learned potential PET-MAD, 5 runs (76 atoms): 41 to 83 s each on 16 vCPUs (AMD EPYC, Intel Xeon).", "rev-vdW-DF2 relaxation of a slab in VASP, with the learned potential PET-MAD choosing the steps, 8 runs (76 atoms): 521 to 1,690 s each on 16 vCPUs (AMD EPYC, Intel Xeon).", "rev-vdW-DF2 single point on a slab in VASP, with Bader's charges by critic2, 6 runs (76 atoms): 502 to 816 s each on 16 vCPUs (AMD EPYC, Intel Xeon).", "RPBE, BEEF-vdW and r²SCAN+rVV10 single points on a slab in VASP, 5 runs (76 atoms): 2,593 to 5,394 s each on 16 vCPUs (AMD EPYC, Intel Xeon).", "rev-vdW-DF2 test for spin in VASP, 5 runs (76 atoms): 903 to 1,324 s each on 16 vCPUs (AMD EPYC, Intel Xeon)."]}